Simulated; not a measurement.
{"formula": "RhPd2Al2", "space_group": "Cmmm", "property": "Bader charges", "method": {"name": "r²SCAN, with Bader's analysis of the density", "program": "our DFT code", "known_error": "In our tests on over 100 crystals, our DFT code's and VASP's mean charges of an element differed by 0.01 e in the median, and by about 0.3 e at most, in perchlorates, where our DFT code's match a calculation with all the electrons."}, "notes": ["A Bader charge is not an oxidation state: in a salt it's usually smaller, and in an alloy it also counts how the atoms share the space.", "Our own script averages the atoms' charges, and gives any maximum of the density on a bond between two like atoms of a non-metal or metalloid to those atoms.", "Electrons between the atoms, as in an electride, count as an atom's unless the density has a maximum there."], "structure": {"cell": {"a": 2.93, "b": 16.735, "c": 2.928}, "sites": [["Rh", "2a", 0, 0, 0], ["Pd", "4i", 0, 0.1795, 0], ["Al", "4j", 0, 0.4081, 0.5]], "relaxed_in": "r²SCAN", "starting_structure": "a calculated one from the Alexandria database"}, "values": {"mean_charges_e": {"Rh": -2.07, "Pd": -1.04, "Al": 2.07}, "mean_basin_volumes_Å3": {"Rh": 21.2, "Pd": 20.2, "Al": 5.1}}, "ground_state": {"method": "r²SCAN", "program": "our DFT code", "energy_above_hull_meV_per_atom": 70, "magnetic_order": "none"}, "run_times": {"this_property": ["Our DFT code, r²SCAN single point with Bader charges (5 atoms, 1,152 k-points): 12 s on 4 vCPUs (AMD EPYC)."]}}